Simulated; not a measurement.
{"formula": "Au5Zn2Al2", "space_group": "C2/m", "property": "Mössbauer parameters", "of": {"nucleus": "197Au"}, "method": {"name": "r²SCAN", "program": "dft", "known_error": "Those of linear gold(I) were 11 to 38% too small, and those of square-planar gold(III) up to 1.9 mm/s off, most of all where the measured one is near zero."}, "notes": ["Spin–orbit coupling is left out, which can move the gradients at and beside Au. In our tests it moved some heavy elements' by next to nothing, and Bi's in Bi₂Se₃ by over half.", "The line was fitted to shifts from −1.47 to +2.45 mm/s, so one outside that range may be further off."], "structure": {"cell": {"a": 13.253, "b": 4.38, "c": 5.396, "beta": 106.33}, "sites": [["Au", "2a", 0, 0, 0], ["Au", "4i", 0.1938, 0, 0.7913], ["Au", "4i", 0.401, 0, 0.5848], ["Zn", "4i", 0.4037, 0, 0.0953], ["Al", "4i", 0.1974, 0, 0.2984]], "relaxed_in": "r²SCAN", "starting_structure": "a calculated one from the Alexandria database"}, "values": {"sites": {"Au1": {"isomer_shift_mm_per_s": null, "quadrupole_splitting_mm_per_s": 1.09, "Vzz_1e21_V_per_m2": 10.0, "asymmetry": 0.4, "Vzz_axis": "at 58° to its shortest bond (to Al)"}, "Au2": {"isomer_shift_mm_per_s": null, "quadrupole_splitting_mm_per_s": 0.64, "Vzz_1e21_V_per_m2": 6.0, "asymmetry": 0.08, "Vzz_axis": "towards a neighbouring Zn"}, "Au3": {"isomer_shift_mm_per_s": null, "quadrupole_splitting_mm_per_s": -0.6, "Vzz_1e21_V_per_m2": -5.58, "asymmetry": 0.34, "Vzz_axis": "at 37° to its shortest bond (to Zn)"}}}, "ground_state": {"method": "r²SCAN", "program": "dft", "energy_above_hull_meV_per_atom": 46, "magnetic_order": "none"}, "notes_on_the_results": {"notes": ["The parameters are for atoms at rest. Velocities are for the γ ray of 77.3 keV. The splitting has the sign of eQVzz, for the ground level's tabulated quadrupole moment Q of +547 mb (Stone, IAEA, INDC(NDS)-0833, 2021). A site's number counts its element's sites in the structure's order.", "At Au1 the isomer shift comes out as +2.37 mm/s.", "At Au2 the isomer shift comes out as +2.73 mm/s.", "At Au3 the isomer shift comes out as +2.46 mm/s.", "By Löwdin's projections in the DFT code, Au1's d orbitals hold 9.73 electrons, and dxy + dx²−y² − (dxz + dyz)/2 − dz² is −0.05, with z along the axis of Vzz; Au2's d orbitals hold 9.69 electrons, and dxy + dx²−y² − (dxz + dyz)/2 − dz² is −0.06, with z along the axis of Vzz; Au3's d orbitals hold 9.71 electrons, and dxy + dx²−y² − (dxz + dyz)/2 − dz² is +0.01, with z along the axis of Vzz. These counts move charge from anions to cations, so they compare only between sites with like neighbours, and to about 0.03 electron. A positive imbalance makes Vzz more positive, but uneven p orbitals, which aren't counted, often outweigh it.", "The isomer shift is against a source in Pt, from the density at the nucleus by a straight line that is fitted to the measured shifts of 12 sites. It misses those by nearly a fifth of their range, so the shift isn't given as a value."]}, "run_times": {"this_property": ["r²SCAN single point with electric field gradients (9 atoms, 2,646 k-points): 34 s on 16 vCPUs (Intel Xeon).", "r²SCAN single point with electric field gradients on a coarser k-mesh as a check (9 atoms, 1,500 k-points): 80 s on 4 vCPUs (Intel Xeon).", "r²SCAN single point (9 atoms, 588 k-points): 7 s on 16 vCPUs (AMD EPYC).", "Together these used 16 vCPU-minutes."]}}